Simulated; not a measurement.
{"formula": "BeSeO3·H2O", "space_group": "P2_12_12_1", "property": "point defect", "of": {"defect": "N on O's site", "site": ["O", "4a", 0.091, 0.0874, 0.0836]}, "method": {"name": "HSE06 supercell at one k-point, with the atoms held where r²SCAN left them after a search in PBEsol, and corrected for its size", "program": "VASP 6.6.1, with our DFT code for the band gap and the permittivities, and pydefect 0.10.1 for the correction"}, "notes": ["Only the nearest neighbours are listed, so longer bonds may be left out.", "The remaining notes are on the crystal's structure and ground state.", "The gap in r²SCAN is typically 20 to 30% too narrow, by our tests."], "caution": "Some of these results are doubtful; see the notes after them.", "values": {"host_band_gap_eV": 6.58, "stable_charges": [1, 0, -1], "transition_levels": [{"charges": "+1/0", "above_valence_band_eV": 0.25, "below_conduction_band_eV": 6.33}, {"charges": "0/-1", "above_valence_band_eV": 2.32, "below_conduction_band_eV": 4.26}]}, "structure": {"cell": {"a": 5.593, "b": 7.524, "c": 7.819}, "sites": [["Be", "4a", 0.114, 0.2383, 0.2323], ["H", "4a", 0.1325, 0.5918, 0.5588], ["H", "4a", 0.2269, 0.5381, 0.1845], ["Se", "4a", 0.2077, 0.0842, 0.5764], ["O", "4a", 0.091, 0.0874, 0.0836], ["O", "4a", 0.1614, 0.767, 0.2117], ["O", "4a", 0.21, 0.8302, 0.8841], ["O", "4a", 0.2336, 0.4152, 0.142]], "relaxed_in": "r²SCAN", "starting_structure": "a calculated one from the Materials Project"}, "ground_state": {"method": "r²SCAN", "program": "our DFT code", "energy_above_hull_meV_per_atom": 0, "magnetic_order": "none"}, "notes_on_the_results": {"notes": ["Charges from +1 to −1 were calculated, in a supercell of 128 atoms whose images lie 11.2 Å apart. There, at one mean-value k-point, away from Γ, VASP relaxed eleven defect structures with PBEsol, and then, with r²SCAN, the best at each charge that the defect held. A relaxation stops, often at its first step in the second functional, once it is predicted to gain under 4 meV more in the first or 8 meV in the second, and that gain is counted. One that runs out of steps may have up to 50 meV left. The size correction (after Kumagai and Oba) uses a static permittivity of 4.4 to 6.1 by axis. Of three sites it is on the one that is lowest at a charge of −1, by 0.24 and 0.42 eV in PBEsol. Its other charges were started only there, and on another site its levels may differ. Of the four sites that O has, only three were calculated.", "VASP then ran HSE06 on three of the defect's structures and on the perfect cell, with the atoms held. Those are the states that were stable in r²SCAN or might become so, and the hybrid hasn't tested any other charge. The valence-band top is the perfect cell's highest level, moved by r²SCAN's step from its k-point to the true top, and the gap of 6.6 eV is HSE06's by our DFT code.", "As the Fermi level rises through the gap, the defect's charge goes from +1 to 0, then −1. (+1/0) lies 0.25 eV above the valence-band top and 6.33 eV below the conduction-band bottom. (0/−1) lies 2.32 eV above the valence-band top and 4.26 eV below the conduction-band bottom.", "Counting from the valence-band top, the study from r²SCAN's energies, in the same gap, has (+1/0) at 0.41 eV; (0/−1) at 2.30 eV.", "At a charge of −1, it has 1 H at 1.06 Å, 1 Be at 1.65 Å and 1 Se at 1.71 Å, where O had 1 Be at 1.63 Å, 1 H at 1.67 Å and 1 Se at 1.71 Å. At a charge of 0, with one unpaired electron and 81% of the atoms' spin on one N, it has 1 H at 1.58 Å, 1 Be at 1.72 Å and 1 Se at 1.80 Å, where O had 1 Be at 1.63 Å, 1 H at 1.67 Å and 1 Se at 1.71 Å. At a charge of +1, it has 1 Se at 1.65 Å and 1 Be at 1.76 Å, where O had 1 Be at 1.63 Å, 1 H at 1.67 Å and 1 Se at 1.71 Å (of which 1 H is now 2.04 Å away), and lies 0.5 Å off the site.", "At a charge of +1, HSE06 leaves a force of 0.8 eV/Å, net of any in the perfect cell, on an atom, so that state might gain up to some tenths of an eV by relaxing.", "In the study in r²SCAN, the last hole at a charge of +1 is bound hardly more deeply, if at all, than one that traps itself in the perfect crystal, which gains 0.72 eV with its self-interaction avoided. So it may belong or pass to the host, and that charge may not be stable. HSE06 often makes so wide a gap too narrow, by a few tenths of an eV or, in the widest, by over 2 eV, so levels may lie further from one edge or both than is given, and one just inside the true gap may be missed."], "on_the_method": {"known_error": "Only two deep acceptors' levels were checked, which were 0.06 and 0.13 eV deeper than measured."}}, "run_times": {"this_property": ["Our DFT code, r²SCAN single point (32 atoms, 36 k-points): 30 s on 4 vCPUs (Intel Xeon).", "Our DFT code, HSE06 single point with band energies (32 atoms, 16 k-points, bands at 1 k-point): 62 s on 16 vCPUs (AMD EPYC).", "Our DFT code, r²SCAN single point with band energies (32 atoms, 54 k-points, bands at 4 k-points): 25 s on 4 vCPUs (AMD EPYC).", "Our DFT code, r²SCAN DFPT Γ-point phonons, permittivity and Born charges with their ground state (32 atoms, 36 k-points, further k-points of its own for the field's response): 80 s on 16 vCPUs (AMD EPYC).", "pydefect, finite-size charge corrections, 12 runs: 2 to 3 s each on 4 vCPUs (AMD EPYC), summing to 33 s.", "Its runs, timed or not, include those on the perfect crystal, and the semilocal search for the defect's structures."]}}